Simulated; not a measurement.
{"formula": "Sr2Pd2In", "space_group": "C2/c", "property": "electric field gradients and quadrupole couplings", "method": {"name": "r²SCAN", "program": "dft", "known_error": "In our tests on 74 crystals, 83 quadrupole couplings of various elements lay typically 10% from the measured ones, and within 25% four times in five, though small ones can be far off."}, "notes": ["The gradients are for atoms at rest. Vzz is the tensor's principal value of largest size. A coupling is the size of eQVzz/h, for the isotope's tabulated quadrupole moment Q (Stone, IAEA, INDC(NDS)-0833, 2021).", "Spin–orbit coupling is left out, which can move the gradients at and beside In. In our tests it moved some heavy elements' by next to nothing, and Bi's in Bi₂Se₃ by over half."], "caution": "Some of these results are doubtful; see the notes after them.", "values": {"sites": {"Sr": {"Vzz_1e21_V_per_m2": -5.05, "asymmetry": 0.98, "isotope": "87Sr", "quadrupole_coupling_size_MHz": 37.2, "highest_NQR_line_MHz": 5.69}, "Pd": {"Vzz_1e21_V_per_m2": null}, "In": {"Vzz_1e21_V_per_m2": -4.63, "asymmetry": 0.09, "Vzz_axis": "towards a neighbouring Pd", "isotope": "115In", "quadrupole_coupling_size_MHz": 86.4, "highest_NQR_line_MHz": 14.4}}}, "structure": {"cell": {"a": 10.467, "b": 6.049, "c": 8.356, "beta": 103.71}, "sites": [["Sr", "8f", 0.1483, 0.1409, 0.1473], ["Pd", "8f", 0.1338, 0.3635, 0.503], ["In", "4e", 0, 0.6332, 0.25]], "relaxed_in": "r²SCAN", "starting_structure": "a measured one from the Crystallography Open Database"}, "ground_state": {"method": "r²SCAN", "program": "dft", "energy_above_hull_meV_per_atom": 0, "magnetic_order": "none"}, "notes_on_the_results": {"notes": ["In 10²¹ V/m², Vzz comes out as +10.2 (asymmetry 0.66) at Pd. That isn't given as a value, since it's what is left of large parts that cancel, on which our codes have disagreed.", "By Löwdin's projections, In's p orbital along the axis of Vzz holds 0.76 electrons, and the two across it 0.77 each on average. These counts move charge from anions to cations, so they compare only between sites with like neighbours, and to about 0.03 electron. So small an imbalance says little about the gradient.", "At Sr, a coarser mesh of k-points may change the gradient by up to a quarter, or by 0.04 × 10²¹ V/m² where it is small.", "Where the asymmetry is near 1, Vzz's sign and axis say little.", "The remaining notes are on the crystal's structure and ground state.", "Learned potentials relaxed some other structures of this formula and put them higher, and DFT didn't calculate them, so one may still be lower."]}, "run_times": {"this_property": ["r²SCAN single point with electric field gradients, 2 runs (10 atoms): 16 s (768 k-points) and 28 s (1,568 k-points) on 16 vCPUs (AMD EPYC).", "r²SCAN single point (10 atoms, 320 k-points): 11 s on 16 vCPUs (AMD EPYC).", "Together these used 15 vCPU-minutes."]}}